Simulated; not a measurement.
{"formula": "Na2Co2MnO6", "space_group": "C2/m", "property": "band gap", "method": {"name": "HSE06, without phonons or spin–orbit coupling", "program": "dft", "known_error": "In our tests on 44 magnetic insulators of 3d metals, HSE06 missed the measured gap, mostly an edge of absorption, by 0.7 eV on average, and was usually too wide."}, "notes": ["The least direct gap is taken within one spin.", "If this gap lies between the filled and the empty d levels of Co, HSE06 may overstate it, since in pyrite it sets such levels over 1 eV farther apart than GW does (Zhang and Jiang, 2021, Front. Chem. 9, 747972).", "HSE06's band edges were sought on its k-mesh, at points where the ground state's bands lie at or near their edges, and where its own levels pointed to a narrower gap. So a place that symmetry doesn't fix is usually taken from those bands, and is only rough.", "Excitations within a partly filled d shell can absorb light far below this gap.", "Coordinates of k are in the reciprocal axes of the conventional cell.", "The remaining notes are on the crystal's structure and ground state.", "r²SCAN+U can choose the wrong magnetic order, or give one to a crystal that really has none."], "caution": "The crystal's structure or ground state is in some doubt; see the notes after the results.", "structure": {"cell": {"a": 4.909, "b": 8.512, "c": 5.642, "beta": 107.43}, "sites": [["Na", "4g", 0, 0.1692, 0], ["Co", "4h", 0, 0.3341, 0.5], ["Mn", "2c", 0, 0, 0.5], ["O", "4i", 0.2651, 0, 0.314], ["O", "8j", 0.2278, 0.1671, 0.6849]], "relaxed_in": "r²SCAN+U (U = 2.3 eV on Co and 1.7 eV on Mn)", "starting_structure": "a guess, made by putting other elements into another crystal's structure, and relaxing or resizing it with learned potentials"}, "values": {"band_gap_eV": 3.64, "gap_type": "indirect", "valence_top_at": "near k = (0.31, 0.02, −0.58)", "conduction_bottom_at": "near k = (0.24, 0.88, 0.26)", "least_direct_gap_eV": 3.76, "least_direct_gap_at": "near k = (0.2, 0.73, 0.31)", "sizes_of_the_largest_moments_within_atomic_spheres_μB": {"Mn": 2.67}}, "ground_state": {"method": "r²SCAN+U", "program": "dft", "energy_above_hull_meV_per_atom": 0, "band_gap_eV": 2.41, "magnetic_order": "ferromagnetic", "kind_of_order_is_decided_in_this_method": false}, "notes_on_the_results": {"notes": ["Both edges belong to the majority spin.", "The remaining notes are on the crystal's structure and ground state.", "The magnetic order is undecided, since the lowest states are too close to rank with confidence.", "The gap depends on the order: in r²SCAN+U and on the same k-points, another state, with opposed spins and no net moment, has a gap that is 0.25 eV wider."]}, "run_times": {"this_property": ["HSE06 single point with band energies (11 atoms, 80 k-points, bands at 8 k-points, spin-polarised): 42 s on 16 vCPUs (Intel Xeon)."]}}